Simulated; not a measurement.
{"formula": "LaNi6Zn6", "space_group": "Immm", "property": "relaxed structure and formation energy", "method": {"name": "r²SCAN", "program": "dft", "known_error": "On alloys and other crystals with few anions or none in our tests, it missed measured formation enthalpies by 0.05 eV per atom and volumes by 1.5% on average. Its competing phases and elements may have used any of our builds. Put on one zero, their energies agreed within 0.13 meV per atom in nine of ten, but about one magnetic run in fifty ended in another state."}, "notes": ["A learned potential took the relaxation's first steps, and DFT finished it. No distortion of lower symmetry was looked for, except any that an order of spins or orbitals brings, so the crystal may be unstable against one.", "The hull is built from a list of measured and predicted phases of these elements, in the same method. Most of those were relaxed by a learned potential and then loosely by DFT, which in a few left the potential's cell as it was.", "In our tests the cohesive energies of 22 transition metals missed by 0.4 eV per atom on average, and a compound carries its elements' errors in proportion.", "The states at the Fermi level are averaged over about 0.1 eV.", "A label such as Ni1 counts that element's sites, in the structure's order.", "The formation energy is relative to double hcp La, ferromagnetic fcc Ni and hcp Zn.", "Our list of phases has no other structure of this formula, so none was compared."], "structure": {"cell": {"a": 4.919, "b": 8.316, "c": 8.617}, "sites": [["La", "2a", 0, 0, 0], ["Ni", "4h", 0, 0.2656, 0.5], ["Ni", "8k", 0.25, 0.25, 0.25], ["Zn", "4g", 0, 0.3469, 0], ["Zn", "4i", 0, 0, 0.3541], ["Zn", "4j", 0.5, 0, 0.2141]], "relaxed_in": "r²SCAN", "before_relaxation": {"source": "a calculated one from the Alexandria database", "space_group": "Immm", "cell": {"a": 4.982, "b": 8.433, "c": 8.719}, "sites": [["La", "2a", 0, 0, 0], ["Ni", "4h", 0, 0.267, 0.5], ["Ni", "8k", 0.25, 0.25, 0.25], ["Zn", "4g", 0, 0.3467, 0], ["Zn", "4i", 0, 0, 0.3535], ["Zn", "4j", 0.5, 0, 0.2104]]}}, "values": {"formation_energy_eV_per_atom": -0.252, "energy_above_hull_meV_per_atom": 54, "cohesive_energy_eV_per_atom": 3.38, "band_gap_eV": 0.0, "states_at_fermi_level_per_eV_per_atom": 0.48, "unenhanced_sommerfeld_coefficient_mJ_per_K2_per_mol_of_atoms": 1.13, "density_g_per_cm3": 8.32, "volume_Å3_per_atom": 13.56, "magnetic_order": "none", "dimensions_of_bonding": 3, "is_polar": false, "nearest_neighbours_Å": {"Ni–Zn": 2.44, "Ni–Ni": 2.46, "Zn–Zn": 2.52, "La–Zn": 2.89}, "neighbours": {"La": "8 Zn (2 at 2.89, 2 at 3.05 and 4 at 3.07 Å) and 12 Ni (4 at 3.14 and 8 at 3.24 Å)", "Ni1": "4 Ni at 2.48 Å, 6 Zn (2 at 2.54, 2 at 2.63 and 2 at 2.68 Å) and 2 La at 3.14 Å [distorted icosahedron]", "Ni2": "6 Zn (2 at 2.44, 2 at 2.58 and 2 at 2.61 Å), 4 Ni (2 at 2.46 and 2 at 2.48 Å) and 2 La at 3.24 Å [icosahedron]", "Zn1": "7 Zn (1 at 2.55, 2 at 2.77 and 4 at 3.04 Å), 6 Ni (4 at 2.61 and 2 at 2.63 Å) and 1 La at 2.89 Å", "Zn2": "7 Zn (1 at 2.52, 2 at 2.74 and 4 at 3.04 Å), 6 Ni (2 at 2.54 and 4 at 2.58 Å) and 1 La at 3.05 Å", "Zn3": "6 Ni (4 at 2.44 and 2 at 2.68 Å), 4 Zn (2 at 2.74 and 2 at 2.77 Å) and 2 La at 3.07 Å [distorted icosahedron]"}, "lowest_mixture_of_other_formulas": [{"formula": "NiZn", "space_group": "P4/mmm", "share_of_atoms": 0.481, "formation_energy_eV_per_atom": -0.254, "structure_is_from": "the Materials Project"}, {"formula": "LaNi3Zn2", "space_group": "P6/mmm", "share_of_atoms": 0.404, "formation_energy_eV_per_atom": -0.365, "structure_is_by_analogy": true}, {"formula": "LaNi2Zn9", "space_group": "I4_1/amd", "share_of_atoms": 0.115, "formation_energy_eV_per_atom": -0.315, "structure_is_from": "Alexandria"}], "energy_above_that_mixture_meV_per_atom": 54}, "notes_on_the_results": {"notes": ["The relaxed crystal is itself among the listed phases, one from Alexandria.", "No lower state came from starting with parallel spins."]}, "run_times": {"relaxation_and_ground_state": ["The learned potential PET-OMat, first guess at the structure, which DFT may not use (13 atoms): 21 s on 4 vCPUs (AMD EPYC).", "r²SCAN single point, 5 runs (13 atoms): from 9 s (180 k-points, light settings) to 43 s (500 k-points) on 4 vCPUs (Intel Xeon), summing to 2.1 min.", "r²SCAN relaxation (13 atoms, 256 k-points, 5 steps): 79 s on 4 vCPUs (Intel Xeon Platinum 8259CL).", "r²SCAN single point with band energies (13 atoms, 256 k-points, bands at 228 k-points): 36 s on 4 vCPUs (Intel Xeon 6975P-C).", "Together these used 18 vCPU-minutes."]}}